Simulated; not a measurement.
{"formula": "CaMg2MnS4", "space_group": "I4/mmm", "property": "lattice thermal conductivity", "of": {"temperature_K": 300}, "method": {"name": "the phonons' Boltzmann equation with three-phonon, four-phonon and isotope scattering but none by spins, and wave-like tunnelling between branches, on forces from r²SCAN", "program": "The DFT code, phono3py 4.13 and FourPhonon 1.3, with our own scripts for the force constants", "known_error": "In our test of r²SCAN near 300 K on 7 crystals with such strongly damped phonons, it was typically a factor of 1.4 from the measured value, and mostly too low. None of those was a metal or a magnet, or held hydrogen."}, "notes": ["Ca and Mg are ordered here on sites with like surroundings, over which a real sample may mix them at random. The conductivity is the ordered model's. Scattering by disorder is left out, so the disordered alloy's may be several times lower, above all where it mixes unlike masses.", "The conductivity is a mean over directions, for the perfect lattice as it is at 0 K, whether or not that survives to this temperature.", "The force constants were fitted to the forces in 48 randomly displaced supercells, with Born charges found by perturbation theory with PBEsol+U, on the crystal as relaxed in that, with a U of 3.9 eV on Mn.", "The strongest bonds set the cubic forces' share, which says little of a loosely held atom.", "The carriers' medians are weighted by the heat that each mode carries, and that of the free path needn't be the product of the other two. These medians follow whichever modes still carry the heat, so more scattering can raise them.", "Branches are counted from the lowest at each wavevector.", "The phonons' mesh has 1,210 wavevectors, and a listed mode's share of the heat is that of all its equivalent wavevectors together. The modes nearest Γ also stand for the longer waves that the mesh misses, so their shares, and those of the lowest frequencies, depend on the mesh. The four-phonon rates are sampled at random, so the lifetime and share of a mode that is scattered mostly that way can be far off.", "Tunnelling between branches is in the conductivity, and is left out of the shares of the heat and of the medians.", "An element's sites are numbered in the order in which the structure lists them.", "The heat capacity and the diffusivity too are the vibrations' alone.", "Wavevectors q are in the reciprocal axes of the conventional cell.", "The remaining notes are on the crystal's structure and ground state.", "r²SCAN can choose the wrong magnetic order, or give one to a crystal that really has none."], "caution": "Some of these results are doubtful; see the notes after them.", "structure": {"cell": {"a": 5.374, "c": 10.542}, "sites": [["Ca", "2a", 0, 0, 0], ["Mg", "4d", 0, 0.5, 0.25], ["Mn", "2b", 0, 0, 0.5], ["S", "4c", 0, 0.5, 0], ["S", "4e", 0, 0, 0.2623]], "relaxed_in": "r²SCAN", "starting_structure": "a calculated one from the Alexandria database"}, "values": {"conductivity_W_per_m_K": 3.2, "conductivity_by_axis_W_per_m_K": {"a": 3.4, "b": 3.4, "c": 2.8}, "isotopically_pure_conductivity_W_per_m_K": 3.3, "conductivity_in_100_nm_grains_W_per_m_K": 2.5, "conductivity_by_axis_within_one_100_nm_grain_W_per_m_K": {"a": 2.6, "b": 2.6, "c": 2.3}, "frequency_below_which_heat_is_carried_in_100_nm_grains_cm-1": {"50%": 138, "90%": 264}, "percent_of_heat_by_the_lowest_three_branches_in_100_nm_grains": 40, "lattice_thermal_diffusivity_mm2_per_s": 1.6, "isochoric_heat_capacity_MJ_per_m3_K": 2.0, "heat_carriers": {"median_free_path_nm": 6.6, "median_speed_km_per_s": 3.3, "median_lifetime_ps": 2.3, "percent_of_heat_capacity_that_carries_half_the_heat": 1.6}, "frequency_below_which_heat_is_carried_cm-1": {"50%": 90, "90%": 251}, "percent_of_heat_by_frequency_cm-1": {"0 to 50": 35, "50 to 100": 17, "100 to 150": 15, "150 to 200": 11, "200 to 250": 12, "250 to 300": 5, "300 to 350": 4, "over 350": 1}, "percent_of_heat_by_branch": {"1": 23, "2": 22, "3": 9, "4": 2, "5": 5, "6": 3, "7 to 24": 36}, "modes_that_carry_the_most_heat": [{"branch": 1, "at": "q = (1/11, 0, 0)", "equivalent_wavevectors": 4, "frequency_cm-1": 21, "speed_km_per_s": 3.7, "lifetime_ps": 85, "percent_of_heat": 6.6}, {"branch": 2, "at": "q = (1/11, 0, 0)", "equivalent_wavevectors": 4, "frequency_cm-1": 22, "speed_km_per_s": 3.9, "lifetime_ps": 70, "percent_of_heat": 6.1}, {"branch": 1, "at": "q = (1/11, 0, 1/5)", "equivalent_wavevectors": 8, "frequency_cm-1": 32, "speed_km_per_s": 3.7, "lifetime_ps": 30, "percent_of_heat": 4.3}, {"branch": 1, "at": "q = (1/11, 1/11, 0)", "equivalent_wavevectors": 4, "frequency_cm-1": 32, "speed_km_per_s": 3.9, "lifetime_ps": 48, "percent_of_heat": 3.6}, {"branch": 2, "at": "q = (0, 0, 1/5)", "equivalent_wavevectors": 2, "frequency_cm-1": 25, "speed_km_per_s": 3.7, "lifetime_ps": 51, "percent_of_heat": 2.4}, {"branch": 1, "at": "q = (0, 0, 1/5)", "equivalent_wavevectors": 2, "frequency_cm-1": 25, "speed_km_per_s": 3.7, "lifetime_ps": 51, "percent_of_heat": 2.4}, {"branch": 2, "at": "q = (2/11, 1/11, 0)", "equivalent_wavevectors": 8, "frequency_cm-1": 49, "speed_km_per_s": 3.6, "lifetime_ps": 18, "percent_of_heat": 1.9}, {"branch": 3, "at": "q = (1/11, 0, 1/5)", "equivalent_wavevectors": 8, "frequency_cm-1": 57, "speed_km_per_s": 6.5, "lifetime_ps": 4.1, "percent_of_heat": 1.8}], "heat_capacity_weighted_anharmonic_linewidth_percent_of_frequency": 5.1, "that_linewidth_without_four_phonon_scattering_percent": 3.4, "cubic_forces_at_classical_thermal_displacements_percent_of_harmonic": 19, "four_phonon_percent_of_heat_carrying_phonons_scattering": 25, "tunnelling_percent_of_conductivity": 15}, "ground_state": {"method": "r²SCAN", "program": "dft", "energy_above_hull_meV_per_atom": 61, "magnetic_order": "antiferromagnetic"}, "notes_on_the_results": {"notes": ["The forces are those of the antiferromagnetic state that was calculated, at 0 K. Its spins then have less symmetry than the crystal, so the fit averages the force constants over their domains, and misses the harmonic forces by 0.8%. Heat that the spins carry is left out, and so is their scattering of phonons. That scattering would lower the lattice's part, above all where the spins are disordered. In our test at 300 K, MnF₂, MnO and MnTe, and NiO and Fe₂O₃ with a U, came out at 0.7 to 1.4 times their measured conductivities, but Cr₂O₃ at 3.4 times.", "The conductivity would be 37% higher without four-phonon scattering, and unchanged in the relaxation-time approximation.", "Our own correction for the longest sound waves, which phono3py's mesh samples poorly, gives 11% of the conductivity.", "The grains' walls are taken to scatter every phonon. The conductivity in grains includes 0.50 W/(m K) of tunnelling, which was calculated again with the walls' scattering added to the modes' widths. The values by axis within one grain include tunnelling.", "Tunnelling isn't calculated again for the mean values without four-phonon scattering and with one isotope of each element, but is held at 0.50 W/(m K).", "By the fitted force constants, the lowest optical mode at Γ is 87 cm⁻¹, moving the atoms mostly perpendicular to c, with 75% of its kinetic energy on Mn and 16% on S (13% on S2); and the lowest mode of the waves that double the cell, at the zone-boundary point q = (0, 0, 1), is 72 cm⁻¹, moving the atoms mostly perpendicular to c, with 81% of its kinetic energy on Mn. A mode can be low because its atoms are heavy, so these shares needn't show which atom is held most loosely.", "At 300 K its phonons are strongly damped. Heat then also shifts their frequencies, which is left out, and can change the value by a third or more.", "A separate calculation of its harmonic spectrum, by frozen waves, found no imaginary mode at its own wavevectors.", "The remaining notes are on the crystal's structure and ground state.", "Without a U, the gap in r²SCAN of a compound with moments on an open d shell can be several times too narrow."]}, "run_times": {"this_property": ["Drawing of randomly displaced supercells: 1 s on 4 vCPUs (Intel Xeon).", "r²SCAN single point, 52 runs (spin-polarised): from 11 s (48 atoms, 2×2×2 k-mesh) to 1.9 min (80 atoms, 12 k-points) on 16 vCPUs, summing to 38 min.", "PBEsol+U single point, 2 runs (16 atoms, spin-polarised): 13 s (36 k-points) and 27 s (128 k-points) on 4 vCPUs (Intel Xeon).", "PBEsol+U relaxation (16 atoms, 36 k-points, spin-polarised, 5 steps): 8 s on 16 vCPUs (Intel Xeon).", "PBEsol+U single point with band energies, 4 runs (16 atoms, 128 k-points, spin-polarised): from 6 s (bands at 15 k-points) to 28 s (bands at 53 k-points) on 16 vCPUs, summing to 67 s.", "PBEsol+U DFPT permittivity and Born charges with their ground state (16 atoms, 60 k-points, further k-points of its own for the field's response, spin-polarised): 1.9 min on 16 vCPUs (Intel Xeon).", "phono3py and FourPhonon, phonon Boltzmann transport with three-phonon scattering and randomly sampled four-phonon processes, after a fit of force constants to given forces (8 atoms, 1,210 three-phonon q-points): 3.4 min on 16 vCPUs (Intel Xeon).", "Together these used 12 vCPU-hours."]}}